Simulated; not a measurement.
{"formula": "Ag2SO4", "space_group": "Fddd", "property": "relaxed structure and ground state", "method": {"name": "optB88-vdW", "program": "VASP 6.6.1", "in_general": "The crystal is relaxed with density functional theory in VASP, a plane-wave PAW code, using optB88-vdW, a nonlocal van der Waals functional, with spin. DFT starts from a learned potential's guess (PET-MAD or PET-OMat) where that lies near the starting structure, and from the starting structure too where the guess goes far. A few collinear magnetic orders are tried wherever a moment survives, and the relaxation keeps the starting symmetry unless such an order lowers it. All this is at 0 K, for perfectly ordered crystals, without zero-point energy, spin–orbit coupling or a Hubbard U. VASP gives the energies, forces and stresses, and our own optimiser moves the atoms and the cell, with the stress corrected for the finite cutoff."}, "structure": {"origin_choice": 2, "cell": {"a": 5.588, "b": 11.135, "c": 12.561}, "sites": [["Ag", "16f", 0.125, 0.4266, 0.125], ["S", "8a", 0.125, 0.125, 0.125], ["O", "32h", 0.0276, 0.2958, 0.4443]], "relaxed_in": "optB88-vdW", "starting_structure": "a measured one from the Crystallography Open Database", "before_relaxation": {"space_group": "Fddd", "origin_choice": 2, "cell": {"a": 5.796, "b": 10.224, "c": 12.667}, "sites": [["Ag", "16f", 0.125, 0.4437, 0.125], ["S", "8a", 0.125, 0.125, 0.125], ["O", "32h", 0.0192, 0.2888, 0.4429]]}}, "values": {"volume_Å3_per_atom": 13.96, "density_g_per_cm3": 5.3, "formation_energy_eV_per_atom": -0.929, "band_gap_eV": 1.16, "least_direct_gap_eV": 1.39, "magnetic_order": "none"}, "measured": ["Measured at an unlisted temperature: a = 5.796 Å, b = 10.224 Å and c = 12.667 Å (Brese et al., Journal of Solid State Chemistry, 1990; COD 1509700). The relaxed volume is 4.1% larger. In the measured cell, the relaxed fractional coordinates put every atom within 0.18 Å of its measured place."], "notes_on_the_results": {"notes": ["Relaxed Ag₂SO₄: space group Fddd, 14 atoms in the primitive cell, 13.96 Å³ per atom, 5.30 g/cm³", "Neighbours: Ag has 6 O (2 at 2.35, 2 at 2.51 and 2 at 2.76 Å) and 2 Ag at 3.02 Å. S has 4 O at 1.50 Å. O has 1 S at 1.50 Å and 3 Ag (1 at 2.35, 1 at 2.51 and 1 at 2.76 Å).", "Formation energy: −0.929 eV per atom, from fcc Ag (space group Fm-3m), orthorhombic S₈ (space group Fddd) and O₂ molecules.", "Magnetism: no moments. No lower state came from starting with parallel or opposed spins.", "Band gap (optB88-vdW): 1.16 eV, indirect, from a point near k = (0, 0, 0.83) to Γ. The least direct gap is 1.39 eV, at Γ. Here k is in the reciprocal axes of the conventional cell."]}, "run_times": {"this_calculation": ["VASP, optB88-vdW single point, 4 runs (14 atoms): from 52 s (32 k-points, light settings) to 1.7 min (32 k-points, spin-polarised, light settings) on 16 vCPUs, summing to 5.3 min.", "The learned potential PET-OMat, finite-difference Hessian to precondition DFT's relaxation, 2 runs (14 atoms): 11 to 14 s each on 4 vCPUs (Intel Xeon).", "VASP, optB88-vdW relaxation, 2 runs (14 atoms, 32 k-points): 2.4 min (3 steps) and 13 min (12 steps) on 16 vCPUs.", "VASP, optB88-vdW single point with band energies (14 atoms, 48 k-points, bands at 82 k-points): 3.2 min on 16 vCPUs (Intel Xeon).", "Together these used 6.5 vCPU-hours."]}}